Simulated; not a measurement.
{"formula": "C6H8MnN2O4S", "space_group": "Cmcm", "property": "band gap", "method": {"name": "HSE06, without phonons or spin–orbit coupling", "program": "dft", "known_error": "We have no test on such salts of divalent manganese, and in our tests on ten ionic halides without moments, to which it gave 4 to 6 eV, HSE06 was 1.1 to 2.6 eV narrower than the measured band gap."}, "notes": ["Whether the gap is direct is judged in the zone of the magnetic cell, which is twice as large as the crystal's primitive cell and folds its bands.", "Excitations within a partly filled d shell can absorb light far below this gap.", "The remaining notes are on the crystal's structure and ground state.", "r²SCAN+rVV10 can choose the wrong magnetic order, or give one to a crystal that really has none."], "values": {"band_gap_eV": 4.11, "gap_type": "direct", "least_direct_gap_eV": 4.11}, "structure": {"cell": {"a": 6.567, "b": 7.29, "c": 16.529}, "sites": [["N", "8f", 0, 0.2129, 0.1422], ["H", "16h", 0.1259, 0.2936, 0.1472], ["H", "16h", 0.1746, 0.4015, 0.5618], ["Mn", "4c", 0, 0.0282, 0.25], ["C", "8f", 0, 0.109, 0.0692], ["C", "16h", 0.1834, 0.054, 0.0346], ["O", "8f", 0, 0.242, 0.6779], ["O", "8g", 0.1804, 0.5143, 0.25], ["S", "4c", 0, 0.637, 0.25]], "relaxed_in": "r²SCAN+rVV10", "starting_structure": "a measured one from the Crystallography Open Database"}, "ground_state": {"method": "r²SCAN+rVV10", "program": "dft", "energy_above_hull_meV_per_atom": 147, "band_gap_eV": 3.09, "magnetic_order": "antiferromagnetic"}, "run_times": {"this_property": ["HSE06 single point with band energies (88 atoms, 8 k-points, bands at 5 k-points, spin-polarised): 84 s on 32 vCPUs (AMD EPYC)."]}}